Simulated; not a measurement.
{"film": "amorphous Si₃N₄", "gas": "H₂S", "bond": "Si–N", "reaction": "Si–N + H₂S → Si–SH + H–N", "method": "Plane-wave PAW DFT in VASP 6.6.1, at Γ, in fixed periodic cells with one molecule and no spin. The learned potential PET-MAD, with D3(BJ), proposed paths from each bond's roomiest sides, chose the bonds that DFT repeats, and chose the optimiser's steps. r²SCAN+rVV10 converged every minimum and saddle on its own forces at 400 eV, and relaxed down both sides of each saddle. Vibrations, and the energies that an outcome or a doubt quotes, are also at those settings. The other energies are single points at those structures, at 600 eV and with harder PAW datasets for most non-metals, in r²SCAN+rVV10, r²SCAN, rev-vdW-DF2 and PBE0-D3(BJ), of which the last three may prefer other structures. The top and the products were also tried as a triplet and with opposed spins, in r²SCAN+rVV10.", "cells": "The film is modelled by 6 periodic cells, with no surface, which were chosen from 32 for a low energy, a wide gap and few dangling bonds. First learned NEP potentials quenched them from the melt at a median of about 20 K/ps and a chosen density, with springs against gas molecules, and the learned PET-MAD-S 1.6 annealed those. r²SCAN, in an earlier build of our DFT code, then aged each by keeping whichever of over 100 local disturbances lowered it, and r²SCAN+rVV10 relaxed it to zero stress. This record uses 3 of them, with their atoms relaxed again in VASP.", "atoms_in_a_cell": {"N": 64, "Si": 48}, "check_against_measurements": "These reactions missed our check against the literature, which is thin, and covers only H₂O and H₂ at Si–O, Ge–O, Si–Si and Si–N. With zero-point energies, r²SCAN+rVV10's lowest energies of reaction were 0.5 to 1.6 eV under four measured enthalpies, in silica, a sodium silicate and amorphous silicon, with one sign right. That mean error of 1.1 eV, or 530% of their size, misses both our first mark of 35% and the looser 0.3 eV that replaced it. Looking afterwards, we found each measured value between our lowest and typical ones, so these quickly made cells' most strained bonds are probably weaker than those that such measurements see. Only two of three measured orders were right, as H₂ came out harder to free from silicon than from its nitride. Two barriers met their mark of 25% on average, which says little: H₂'s release from silicon was 36% too high, and SiO₂'s typical barrier for H₂O matched a value that a model only extrapolates from the growth of cracks.", "known_errors": "In 14 such reactions of small molecules, all four functionals put the top too low against CCSD(T), by 0.16 to 0.23 eV on average (12 to 18%). So their agreement doesn't bound the error, and a rate may be 10³ to 10⁴ times too high at 25 °C, though tunnelling would raise the true one. Their energies of reaction were 0.03 to 0.05 eV off (4 to 8%). At 26 bonds in films, none of them a sulphide or selenide, our second DFT code agreed in r²SCAN+rVV10 to about 0.01 eV (1 to 2%). So did a 2×2×2 mesh, but for In₂O₃ and silicon's Si–Si, where it was 0.05 to 0.08 eV higher (3 to 13%). The search can miss the molecule's lowest pose near a bond, which leaves a barrier too low. The rest is by the learned potential. In a cell twice as wide, tops moved by 0.05 eV on average (3%) and products by 0.08 eV (13%), mostly down. The choice of random bonds leaves a typical value unsure by about 0.2 eV (11% of a top, and 27% of an energy of reaction), and a lowest value depends on these cells' few most strained bonds. In eight cases of silicon's compounds with no metal, a search with twice the effort moved no lowest or median top or energy of reaction by over 0.07 eV (7% of their mean size).", "definitions": "The molecule H–Y splits across one of the film's bonds M–X, to give M–Y and X–H. Here M is Si, X is N, and Y is the molecule's S. Energies over the free gas include the strain of making room in a cell of fixed volume, which a surface would spare, and which can outweigh the bonds' own energies in a dense film or for a large molecule. The molecule reacts alone, inside the film. A second molecule, a surface, a charge or a radical can lower the barrier greatly. Other reactions, as where H goes to an atom that isn't bonded to M, weren't searched, and may be easier or end lower. These products too may lie lower once they have moved further apart. The top is the path's highest saddle, and the barrier counts from the lowest minimum found before it, which is usually the intact molecule near the bond or bound to M. Its way through the film to that minimum isn't included, and may be the slower step. The potential also proposed other forms of the molecule and of the products near the path's two ends, and the ways between those and the path weren't followed. The energy of reaction is that of the products' lowest form found. Where the film relaxed lower once the gas was taken away, energies count from that. Rates are for one bond, by harmonic transition-state theory, with no tunnelling or back reaction. Only the molecule, M, X and X's own H vibrate, none more softly than 60 cm⁻¹. A prefactor goes with the barrier as given, and so holds the zero-point term. The rate at 1 bar is the rate once there times the chance that a molecule is there, in equilibrium with an ideal gas, and free energies have each gas at 1 bar. The film needn't last at these temperatures.", "search": "The cells have 581 such bonds. The potential searched 24 at random, and 24 more whose tops or products were their cell's lowest in a quicker look at the rest. At the random ones it found other bonds reacting too or instead at 13, a saddle at 6 and products that didn't last at 5. Those counts aren't DFT's. At each bond with a barrier the potential then tried eight more poses of the intact molecule, and any in which the film had moved far or settled was passed over. DFT relaxed the lowest if it looked likely to add at least 0.08 eV and a tenth to the barrier, beyond any lasting change of the film at the path's start. ", "summary_eV": {"the lowest top over the free gas": {"r²SCAN+rVV10": 3.3, "r²SCAN": 3.72, "rev-vdW-DF2": 3.32, "PBE0-D3(BJ)": 2.84, "note": "Of the 7 bonds studied, the molecule splits at another bond first at 3."}, "the barrier at the bond with the lowest top": {"r²SCAN+rVV10": 0.42, "r²SCAN": 0.41, "rev-vdW-DF2": 0.43, "PBE0-D3(BJ)": 0.44, "note": "Of the 7 bonds studied, the molecule splits at another bond first at 3. It counts from a minimum at which the reaction has already begun."}, "the lowest energy of reaction": {"r²SCAN+rVV10": 0.36, "r²SCAN": 0.82, "rev-vdW-DF2": 0.38, "PBE0-D3(BJ)": -0.11, "note": "M and X stay bonded."}, "a typical top over the free gas": {"r²SCAN+rVV10": 4.72, "r²SCAN": 5.16, "rev-vdW-DF2": 4.58, "PBE0-D3(BJ)": 4.16, "note": "It's over 3 bonds. The potential found a path of this reaction's own at only 6 of 24 random bonds. M and X stay bonded at 2 of them. A doubt at one of them: The path's stretches weren't all joined by saddles' own descents, so it may have a further hump."}, "a typical barrier": {"r²SCAN+rVV10": 1.02, "r²SCAN": 1.01, "rev-vdW-DF2": 1.07, "PBE0-D3(BJ)": 1.02, "note": "It's over 3 bonds. The potential found a path of this reaction's own at only 6 of 24 random bonds. M and X stay bonded at 2 of them. A doubt at one of them: The path's stretches weren't all joined by saddles' own descents, so it may have a further hump."}, "a typical energy of reaction": {"r²SCAN": 3.41, "rev-vdW-DF2": 2.93, "PBE0-D3(BJ)": 2.37, "note": "It's over 3 bonds. The potential found a path of this reaction's own at only 6 of 24 random bonds. M and X stay bonded at 2 of them."}}, "methods_agree_on": {"the sign of the lowest energy of reaction": false, "the sign of a typical energy of reaction": true, "the order of the bonds' tops": true, "the order of their energies of reaction": true}, "bonds": [{"cell": 1, "atoms_M_and_X": [89, 5], "chosen_for": "being typical", "outcome": "The path has 2 saddles. The barrier counts from another minimum of the molecule's, which lies 0.65 eV under the path's start. M and X stay bonded in the products.", "over_the_free_gas_and_the_bare_film_eV": {"before the top": {"r²SCAN+rVV10": 3.61, "r²SCAN": 4.05, "rev-vdW-DF2": 3.48, "PBE0-D3(BJ)": 3.07}, "top": {"r²SCAN+rVV10": 4.73, "r²SCAN": 5.14, "rev-vdW-DF2": 4.66, "PBE0-D3(BJ)": 4.14}, "products": {"r²SCAN+rVV10": 2.38, "r²SCAN": 2.78, "rev-vdW-DF2": 2.43, "PBE0-D3(BJ)": 1.74}}, "barrier_eV": {"r²SCAN+rVV10": 1.12, "r²SCAN": 1.1, "rev-vdW-DF2": 1.18, "PBE0-D3(BJ)": 1.07}, "r²SCAN+rVV10": {"zero-point_energies_to_add_eV": {"before the top": 0.2, "top": 0.15, "products": 0.23}, "top's_imaginary_wavenumber_with_the_rest_of_the_film_held_per_cm": 206, "each_step's_start,_saddle_and_end_over_the_path's_start,_at_the_search's_settings,_eV": [[0.0, 0.49, -1.07], [-1.07, -0.91, -1.85]], "bare_film": {"M's_neighbours_Å": "N 1.65, N 1.74, N 1.75, N 1.77", "X's_neighbours_Å": "Si 1.63, Si 1.65", "angles_at_X_from_M_degrees": [129], "distances_Å": {"M–X": 1.65}, "Bader_charges": {"M": 3.11, "X": -2.23}, "gap_at_Γ_eV": {"r²SCAN+rVV10": 3.42, "PBE0-D3(BJ)": 5.17}}, "before the top": {"distances_Å": {"M–X": 1.64, "M–Y": 3.0, "Y–H": 1.35, "X–H": 2.59}, "Bader_charges": {"M": 3.11, "X": -2.23, "Y": 0.16, "H": -0.1}, "Y's_neighbours_Å": "H 1.33, H 1.35", "gap_at_Γ_eV": {"r²SCAN+rVV10": 3.44, "PBE0-D3(BJ)": 5.14}}, "top": {"distances_Å": {"M–X": 1.66, "M–Y": 2.18, "Y–H": 1.33, "X–H": 2.75}, "Bader_charges": {"M": 3.12, "X": -2.2, "Y": -0.25, "H": -0.01}, "other_bonds_changed": {"made": {"Si–S(Y)": 1}}, "gap_at_Γ_eV": {"r²SCAN+rVV10": 2.99, "PBE0-D3(BJ)": 4.66}}, "products": {"distances_Å": {"M–X": 1.73, "M–Y": 2.19, "Y–H": 2.36, "X–H": 1.01}, "Bader_charges": {"M": 3.12, "X": -1.98, "Y": -0.83, "H": 0.42}, "Y's_neighbours_Å": "H 1.35, Si 2.19, Si 2.19, Si 2.37", "other_bonds_changed": {"made": {"Si–S(Y)": 2}}, "gap_at_Γ_eV": {"r²SCAN+rVV10": 3.27, "PBE0-D3(BJ)": 4.94}}, "atoms_about_M_at_the_top_Å": "Si(M) 0.00 0.00 0.00; N(X) 0.57 1.37 0.76; N -1.41 0.16 -1.04; N 0.11 -1.62 0.73; N 1.10 -0.08 -1.40; S(Y) -1.67 0.14 1.39; H(H) -0.90 -0.30 2.38; Si 0.60 -1.46 -2.35; Si 1.35 1.54 -2.08; Si -1.60 1.67 -1.79; H -2.40 -1.02 1.41; Si 2.08 1.88 1.06; N 3.36 0.76 0.83; N 0.36 0.08 3.56; N -0.35 4.05 0.67; Si -1.14 0.97 3.94; N 2.34 2.21 2.77; Si 0.74 -1.67 3.85; N -4.21 0.46 0.84; Si -3.57 1.45 2.14; N -2.77 0.80 3.54", "rates": {"25 °C": {"log10_prefactor_per_s": 13.5, "log10_rate_once_there_per_s": -5.4, "log10_rate_at_1_bar_per_s": -78.3, "its_range_over_the_methods": [-85.3, -68.3], "free_energy_of_reaction_eV": 3.12}, "400 °C": {"log10_prefactor_per_s": 13.2, "log10_rate_once_there_per_s": 4.8, "log10_rate_at_1_bar_per_s": -32.8, "its_range_over_the_methods": [-35.9, -28.3], "free_energy_of_reaction_eV": 3.84}, "900 °C": {"log10_prefactor_per_s": 13.1, "log10_rate_once_there_per_s": 8.3, "log10_rate_at_1_bar_per_s": -17.2, "its_range_over_the_methods": [-18.9, -14.6], "free_energy_of_reaction_eV": 4.76}}}}, {"cell": 1, "atoms_M_and_X": [104, 21], "chosen_for": "a low top", "outcome": "The path has 2 saddles. The lowest minimum before its top is no longer the intact molecule.", "over_the_free_gas_and_the_bare_film_eV": {"before the top": {"r²SCAN+rVV10": 2.88, "r²SCAN": 3.31, "rev-vdW-DF2": 2.89, "PBE0-D3(BJ)": 2.4}, "top": {"r²SCAN+rVV10": 3.3, "r²SCAN": 3.72, "rev-vdW-DF2": 3.32, "PBE0-D3(BJ)": 2.84}, "products": {"r²SCAN+rVV10": 1.31, "r²SCAN": 1.74, "rev-vdW-DF2": 1.35, "PBE0-D3(BJ)": 0.8}}, "barrier_eV": {"r²SCAN+rVV10": 0.42, "r²SCAN": 0.41, "rev-vdW-DF2": 0.43, "PBE0-D3(BJ)": 0.44}, "r²SCAN+rVV10": {"zero-point_energies_to_add_eV": {"before the top": 0.15, "top": 0.08, "products": 0.19}, "top's_imaginary_wavenumber_with_the_rest_of_the_film_held_per_cm": 549, "each_step's_start,_saddle_and_end_over_the_path's_start,_at_the_search's_settings,_eV": [[0.0, 0.08, -0.27], [-0.27, 0.15, -1.84]], "bare_film": {"M's_neighbours_Å": "N 1.77, N 1.77, N 1.81, N 1.82", "X's_neighbours_Å": "Si 1.73, Si 1.78, Si 1.82", "angles_at_X_from_M_degrees": [90, 134], "distances_Å": {"M–X": 1.82}, "Bader_charges": {"M": 3.05, "X": -2.28}, "gap_at_Γ_eV": {"r²SCAN+rVV10": 3.42, "PBE0-D3(BJ)": 5.17}}, "before the top": {"distances_Å": {"M–X": 3.24, "M–Y": 2.54, "Y–H": 1.35, "X–H": 2.65}, "Bader_charges": {"M": 3.04, "X": -2.21, "Y": -0.1, "H": -0.01}, "Y's_neighbours_Å": "H 1.35, H 1.35, Si 2.54, Si 2.57", "other_bonds_changed": {"made": {"N–Si(M)": 1, "Si–S(Y)": 1}}, "gap_at_Γ_eV": {"r²SCAN+rVV10": 3.37, "PBE0-D3(BJ)": 5.05}}, "top": {"distances_Å": {"M–X": 3.22, "M–Y": 2.43, "Y–H": 1.42, "X–H": 1.54}, "Bader_charges": {"M": 3.0, "X": -2.12, "Y": -0.37, "H": 0.18}, "other_bonds_changed": {"made": {"N–Si(M)": 1, "Si–S(Y)": 1}}, "gap_at_Γ_eV": {"r²SCAN+rVV10": 3.54, "PBE0-D3(BJ)": 5.28}}, "products": {"distances_Å": {"M–X": 3.23, "M–Y": 2.35, "Y–H": 3.68, "X–H": 1.02}, "Bader_charges": {"M": 3.0, "X": -1.93, "Y": -0.7, "H": 0.4}, "Y's_neighbours_Å": "H 1.35, Si 2.35, Si 2.43", "other_bonds_changed": {"made": {"N–Si(M)": 1, "Si–S(Y)": 1}}, "gap_at_Γ_eV": {"r²SCAN+rVV10": 3.5, "PBE0-D3(BJ)": 5.25}}, "atoms_about_M_at_the_top_Å": "Si(M) 0.00 0.00 0.00; N 1.07 -1.32 0.53; N -1.35 -0.60 -1.00; N 0.05 1.71 0.51; N 0.93 0.25 -1.77; S(Y) -0.46 -0.60 2.31; Si -0.58 -0.14 -2.49; H 0.68 0.08 2.57; H(H) -1.46 0.40 2.50; Si 2.67 -1.20 0.01; Si -1.16 2.26 1.68; Si 0.50 -2.79 1.24; N(X) -2.48 1.20 1.66; Si -3.47 0.04 2.28; N -0.33 2.62 3.24; N -2.91 -1.74 2.45; N 0.55 -3.23 2.88; N -1.83 3.91 1.80; N 0.63 -1.23 4.94; N -5.05 -0.19 1.50; N -1.02 0.80 5.13; N -3.62 0.44 4.00; Si -2.61 1.47 4.92", "rates": {"25 °C": {"log10_prefactor_per_s": 14.1, "log10_rate_once_there_per_s": 7.0, "log10_rate_at_1_bar_per_s": -52.7, "its_range_over_the_methods": [-59.9, -44.9], "free_energy_of_reaction_eV": 2.0}, "400 °C": {"log10_prefactor_per_s": 13.6, "log10_rate_once_there_per_s": 10.5, "log10_rate_at_1_bar_per_s": -21.1, "its_range_over_the_methods": [-24.2, -17.6], "free_energy_of_reaction_eV": 2.67}, "900 °C": {"log10_prefactor_per_s": 13.5, "log10_rate_once_there_per_s": 11.7, "log10_rate_at_1_bar_per_s": -10.1, "its_range_over_the_methods": [-12.0, -8.2], "free_energy_of_reaction_eV": 3.52}}}}, {"cell": 1, "atoms_M_and_X": [112, 32], "chosen_for": "being typical", "no_result": "r²SCAN+rVV10 gave no result here. Other bonds reacted."}, {"cell": 3, "atoms_M_and_X": [82, 48], "chosen_for": "being typical", "outcome": "The path has one saddle. The barrier counts from another minimum of the molecule's, which lies 0.51 eV under the path's start. The molecule rests on another atom than M, and the barrier includes its move from there, where it may split more easily. The products' lowest form is 1.43 eV under the path's own end. M and X stay bonded in the products.", "over_the_free_gas_and_the_bare_film_eV": {"before the top": {"r²SCAN+rVV10": 3.63, "r²SCAN": 4.08, "rev-vdW-DF2": 3.46, "PBE0-D3(BJ)": 3.06}, "top": {"r²SCAN+rVV10": 4.55, "r²SCAN": 5.0, "rev-vdW-DF2": 4.33, "PBE0-D3(BJ)": 4.05}, "products": {"r²SCAN+rVV10": 2.67, "r²SCAN": 3.14, "rev-vdW-DF2": 2.48, "PBE0-D3(BJ)": 2.13}}, "barrier_eV": {"r²SCAN+rVV10": 0.91, "r²SCAN": 0.92, "rev-vdW-DF2": 0.87, "PBE0-D3(BJ)": 1.0}, "r²SCAN+rVV10": {"zero-point_energies_to_add_eV": {"before the top": 0.21, "top": 0.05, "products": 0.2}, "top's_imaginary_wavenumber_with_the_rest_of_the_film_held_per_cm": 739, "bare_film": {"M's_neighbours_Å": "N 1.70, N 1.72, N 1.73, N 1.74", "X's_neighbours_Å": "Si 1.74, Si 1.76, Si 1.79", "angles_at_X_from_M_degrees": [109, 130], "distances_Å": {"M–X": 1.74}, "Bader_charges": {"M": 3.1, "X": -2.32}, "gap_at_Γ_eV": {"r²SCAN+rVV10": 3.24, "PBE0-D3(BJ)": 4.89}}, "before the top": {"distances_Å": {"M–X": 1.73, "M–Y": 3.03, "Y–H": 1.34, "X–H": 2.48}, "Bader_charges": {"M": 3.1, "X": -2.28, "Y": -0.08, "H": 0.0}, "Y's_neighbours_Å": "H 1.33, H 1.34, Si 2.32", "other_bonds_changed": {"made": {"Si–S(Y)": 1}}, "gap_at_Γ_eV": {"r²SCAN+rVV10": 3.18, "PBE0-D3(BJ)": 4.83}}, "top": {"distances_Å": {"M–X": 1.85, "M–Y": 2.45, "Y–H": 1.42, "X–H": 1.44}, "Bader_charges": {"M": 3.04, "X": -2.2, "Y": -0.76, "H": 0.27}, "other_bonds_changed": {"made": {"Si–S(Y)": 1}}, "gap_at_Γ_eV": {"r²SCAN+rVV10": 3.01, "PBE0-D3(BJ)": 4.66}}, "products": {"distances_Å": {"M–X": 1.9, "M–Y": 2.34, "Y–H": 3.64, "X–H": 1.06}, "Bader_charges": {"M": 3.02, "X": -2.06, "Y": -0.76, "H": 0.47}, "Y's_neighbours_Å": "H 1.34, Si 2.30, Si 2.34", "other_bonds_changed": {"made": {"Si–S(Y)": 1}}, "gap_at_Γ_eV": {"r²SCAN+rVV10": 3.33, "PBE0-D3(BJ)": 5.0}}, "atoms_about_M_at_the_top_Å": "Si(M) 0.00 0.00 0.00; N -1.08 1.15 -0.63; N -0.93 -0.97 1.10; N 0.17 -0.93 -1.48; N(X) 1.11 0.41 1.42; H(H) 2.20 0.74 0.55; S(Y) 2.15 0.80 -0.87; Si -2.53 -0.74 0.65; Si 0.94 -2.35 -1.04; Si -1.86 2.06 0.60; Si 0.91 2.08 1.85; Si -0.72 2.09 -1.96; Si -0.11 -2.23 1.95; N -0.53 2.76 1.28; Si 2.13 -0.57 2.48; N 0.39 1.39 -3.03; H 2.59 2.06 -1.27; N 1.05 -1.68 3.23; N 1.96 3.16 0.85; Si 3.38 -0.81 -1.85; N 3.25 -1.73 1.84; N 2.95 0.86 3.08; N 0.85 2.58 3.43; N 3.59 0.62 -2.87; Si 3.66 3.32 0.41; N 3.57 3.22 -1.42; N 4.70 2.12 1.18", "rates": {"25 °C": {"log10_prefactor_per_s": 15.4, "log10_rate_once_there_per_s": 0.0, "log10_rate_at_1_bar_per_s": -73.5, "its_range_over_the_methods": [-81.3, -65.2], "free_energy_of_reaction_eV": 3.37}, "400 °C": {"log10_prefactor_per_s": 14.3, "log10_rate_once_there_per_s": 7.4, "log10_rate_at_1_bar_per_s": -30.5, "its_range_over_the_methods": [-33.9, -26.8], "free_energy_of_reaction_eV": 4.06}, "900 °C": {"log10_prefactor_per_s": 13.9, "log10_rate_once_there_per_s": 10.0, "log10_rate_at_1_bar_per_s": -15.7, "its_range_over_the_methods": [-17.7, -13.6], "free_energy_of_reaction_eV": 4.95}}}}, {"cell": 3, "atoms_M_and_X": [96, 54], "chosen_for": "being typical", "outcome": "The path has 2 saddles. The barrier counts from another minimum of the molecule's, which lies 0.22 eV under the path's start. The molecule rests on another atom than M, and the barrier includes its move from there, where it may split more easily. The products' lowest form is 0.17 eV under the path's own end.", "over_the_free_gas_and_the_bare_film_eV": {"before the top": {"r²SCAN+rVV10": 3.85, "r²SCAN": 4.32, "rev-vdW-DF2": 3.58, "PBE0-D3(BJ)": 3.29}, "top": {"r²SCAN+rVV10": 4.89, "r²SCAN": 5.33, "rev-vdW-DF2": 4.74, "PBE0-D3(BJ)": 4.28}, "products": {"r²SCAN+rVV10": 3.91, "r²SCAN": 4.32, "rev-vdW-DF2": 3.88, "PBE0-D3(BJ)": 3.24}}, "barrier_eV": {"r²SCAN+rVV10": 1.03, "r²SCAN": 1.01, "rev-vdW-DF2": 1.16, "PBE0-D3(BJ)": 0.99}, "r²SCAN+rVV10": {"zero-point_energies_to_add_eV": {"before the top": 0.16, "top": 0.19, "products": 0.19}, "top's_imaginary_wavenumber_with_the_rest_of_the_film_held_per_cm": 207, "each_step's_start,_saddle_and_end_over_the_path's_start,_at_the_search's_settings,_eV": [[0.0, 0.85, -0.86], [-0.65, 0.16, 0.04]], "bare_film": {"M's_neighbours_Å": "N 1.73, N 1.74, N 1.79, N 1.81", "X's_neighbours_Å": "Si 1.74, Si 1.76, Si 1.81", "angles_at_X_from_M_degrees": [114, 125], "distances_Å": {"M–X": 1.81}, "Bader_charges": {"M": 3.07, "X": -2.3}, "gap_at_Γ_eV": {"r²SCAN+rVV10": 3.24, "PBE0-D3(BJ)": 4.89}}, "before the top": {"distances_Å": {"M–X": 1.84, "M–Y": 3.47, "Y–H": 1.37, "X–H": 2.81}, "Bader_charges": {"M": 3.06, "X": -2.24, "Y": -0.3, "H": 0.18}, "Y's_neighbours_Å": "H 1.32, H 1.37, Si 2.36", "other_bonds_changed": {"made": {"Si–S(Y)": 1}}, "gap_at_Γ_eV": {"r²SCAN+rVV10": 3.2, "PBE0-D3(BJ)": 4.84}}, "top": {"distances_Å": {"M–X": 2.69, "M–Y": 3.85, "Y–H": 2.19, "X–H": 1.04}, "Bader_charges": {"M": 2.95, "X": -1.88, "Y": -0.75, "H": 0.32}, "other_bonds_changed": {"made": {"Si–S(Y)": 1}}, "gap_at_Γ_eV": {"r²SCAN+rVV10": 2.43, "PBE0-D3(BJ)": 4.04}}, "products": {"distances_Å": {"M–X": 2.87, "M–Y": 2.34, "Y–H": 3.58, "X–H": 1.03}, "Bader_charges": {"M": 2.92, "X": -1.99, "Y": -0.94, "H": 0.45}, "Y's_neighbours_Å": "H 1.37, Si 2.24, Si 2.29, Si 2.34", "other_bonds_changed": {"made": {"Si–S(Y)": 2}}, "gap_at_Γ_eV": {"r²SCAN+rVV10": 2.86, "PBE0-D3(BJ)": 4.48}}, "atoms_about_M_at_the_top_Å": "Si(M) 0.00 0.00 0.00; N -0.26 0.70 -1.48; N -0.12 -1.67 0.16; N 0.97 0.39 1.33; H(H) -1.68 0.07 1.28; Si 1.37 -2.11 -0.67; N(X) -2.57 0.21 0.76; N 2.55 -0.89 -0.41; Si 2.71 -0.02 1.10; Si -0.29 -2.31 1.81; Si -1.62 0.34 -2.48; N -1.47 2.67 0.25; Si 0.96 1.20 2.84; Si -2.69 1.93 1.19; N -1.95 -2.11 2.16; S(Y) -1.67 0.35 3.45; Si -3.29 -1.11 1.70; H -1.19 -0.84 3.80; N 0.73 0.60 4.44; N -2.89 2.59 2.79; N -4.25 2.49 0.77; N -4.33 -0.52 2.91; N -0.97 2.63 4.99; Si -3.65 0.05 4.43; Si -2.59 2.78 4.49; Si -0.14 1.32 5.79; N -3.07 -1.41 5.25; N -3.55 1.59 5.24", "rates": {"25 °C": {"log10_prefactor_per_s": 12.3, "log10_rate_once_there_per_s": -5.2, "log10_rate_at_1_bar_per_s": -81.7, "its_range_over_the_methods": [-89.2, -71.5], "free_energy_of_reaction_eV": 4.6}, "400 °C": {"log10_prefactor_per_s": 12.7, "log10_rate_once_there_per_s": 5.0, "log10_rate_at_1_bar_per_s": -34.2, "its_range_over_the_methods": [-37.5, -29.7], "free_energy_of_reaction_eV": 5.3}, "900 °C": {"log10_prefactor_per_s": 12.9, "log10_rate_once_there_per_s": 8.4, "log10_rate_at_1_bar_per_s": -18.0, "its_range_over_the_methods": [-19.9, -15.4], "free_energy_of_reaction_eV": 6.19}}}, "doubts": ["Some of these results are doubtful; see the notes after them."], "notes_on_the_results": {"doubts": ["The path's stretches weren't all joined by saddles' own descents, so it may have a further hump."]}}, {"cell": 3, "atoms_M_and_X": [99, 36], "chosen_for": "a low top", "outcome": "By DFT, the molecule splits at another bond first, so only these products are given, as DFT relaxed them from the potential's. M and X stay bonded in the products.", "over_the_free_gas_and_the_bare_film_eV": {"products": {"r²SCAN+rVV10": 2.35, "r²SCAN": 2.79, "rev-vdW-DF2": 2.32, "PBE0-D3(BJ)": 1.77}}, "r²SCAN+rVV10": {"zero-point_energies_to_add_eV": {"products": 0.21}, "bare_film": {"M's_neighbours_Å": "N 1.73, N 1.77, N 1.78, N 1.80", "X's_neighbours_Å": "Si 1.77, Si 1.78, Si 1.81", "angles_at_X_from_M_degrees": [108, 112], "distances_Å": {"M–X": 1.78}, "Bader_charges": {"M": 3.08, "X": -2.28}, "gap_at_Γ_eV": {"r²SCAN+rVV10": 3.24, "PBE0-D3(BJ)": 4.89}}, "products": {"distances_Å": {"M–X": 2.01, "M–Y": 2.31, "Y–H": 2.17, "X–H": 1.06}, "Bader_charges": {"M": 3.0, "X": -2.02, "Y": -0.68, "H": 0.46}, "Y's_neighbours_Å": "H 1.34, Si 2.31, Si 2.40", "other_bonds_changed": {"made": {"Si–S(Y)": 1}}, "gap_at_Γ_eV": {"r²SCAN+rVV10": 3.18, "PBE0-D3(BJ)": 4.82}}, "atoms_about_M_in_the_products_Å": "Si(M) 0.00 0.00 0.00; N -0.46 1.61 -0.55; N -1.58 -0.82 0.12; N 0.54 0.36 1.73; N(X) 1.95 -0.15 -0.46; S(Y) 0.40 -1.81 -1.38; H(H) 2.02 -0.37 -1.49; N 0.85 -2.28 1.42; Si 2.10 -1.90 0.32; Si 0.64 -1.11 2.62; H -0.48 -2.74 -0.98; Si -1.74 2.36 0.35; Si -2.43 -1.35 -1.37; N 0.27 0.75 -3.15; Si 2.92 1.31 -0.56; N 2.41 2.37 0.73; N 2.30 2.05 -1.99; N -1.76 -1.65 -3.03; N 3.40 -1.36 1.32; Si -0.54 -0.68 -3.81; Si 1.97 1.05 -3.41; N 2.91 -0.25 -3.17; N 2.54 -3.52 -0.21; N 0.59 -1.92 -4.28; N 4.62 1.00 -0.60; N 0.77 -4.53 -2.27; Si 3.58 -1.70 -3.30", "rates": {"25 °C": {"free_energy_of_reaction_eV": 3.07}, "400 °C": {"free_energy_of_reaction_eV": 3.77}, "900 °C": {"free_energy_of_reaction_eV": 4.67}}}}, {"cell": 3, "atoms_M_and_X": [100, 28], "chosen_for": "a low top and low products", "outcome": "By DFT, the molecule splits at another bond first, so only these products are given, as DFT relaxed them from the potential's. M and X stay bonded in the products.", "over_the_free_gas_and_the_bare_film_eV": {"products": {"r²SCAN+rVV10": 0.36, "r²SCAN": 0.82, "rev-vdW-DF2": 0.38, "PBE0-D3(BJ)": -0.11}}, "r²SCAN+rVV10": {"zero-point_energies_to_add_eV": {"products": 0.22}, "bare_film": {"M's_neighbours_Å": "N 1.65, N 1.72, N 1.72, N 1.88", "X's_neighbours_Å": "Si 1.65, Si 1.72, Si 1.78", "angles_at_X_from_M_degrees": [118, 132], "distances_Å": {"M–X": 1.65}, "Bader_charges": {"M": 3.07, "X": -2.32}, "gap_at_Γ_eV": {"r²SCAN+rVV10": 3.24, "PBE0-D3(BJ)": 4.89}}, "products": {"distances_Å": {"M–X": 1.77, "M–Y": 2.14, "Y–H": 2.41, "X–H": 1.02}, "Bader_charges": {"M": 3.02, "X": -2.04, "Y": -0.87, "H": 0.42}, "Y's_neighbours_Å": "H 1.38, Si 2.14", "gap_at_Γ_eV": {"r²SCAN+rVV10": 3.17, "PBE0-D3(BJ)": 4.8}}, "atoms_about_M_in_the_products_Å": "Si(M) 0.00 0.00 0.00; N(X) 1.51 0.88 0.29; N -1.26 -1.25 -0.12; N 0.89 -0.74 -1.38; N -1.28 1.29 -0.73; S(Y) -0.35 0.01 2.11; H(H) 1.28 1.47 1.08; Si -2.40 -0.19 -0.66; H -1.31 -0.98 2.17; Si -0.58 -2.79 -0.33; Si 1.95 -1.94 -0.88; Si 3.06 0.10 0.82; Si 2.48 2.01 -0.73; N 1.94 1.52 -2.28; N 3.26 -1.51 0.18; N 0.47 2.68 2.48; N 2.78 0.57 2.44; N 1.82 3.37 0.23; Si 1.78 1.76 3.23; Si 0.54 3.90 1.21; N 3.96 1.28 -0.09; N 1.08 -2.16 3.54; N -1.22 -0.90 4.81", "rates": {"25 °C": {"free_energy_of_reaction_eV": 1.08}, "400 °C": {"free_energy_of_reaction_eV": 1.77}, "900 °C": {"free_energy_of_reaction_eV": 2.67}}}}, {"cell": 3, "atoms_M_and_X": [111, 46], "chosen_for": "a low top", "outcome": "By DFT, the molecule splits at another bond first, so only these products are given, as DFT relaxed them from the potential's. M and X stay bonded in the products.", "over_the_free_gas_and_the_bare_film_eV": {"products": {"r²SCAN+rVV10": 2.46, "r²SCAN": 2.9, "rev-vdW-DF2": 2.51, "PBE0-D3(BJ)": 1.89}}, "r²SCAN+rVV10": {"zero-point_energies_to_add_eV": {"products": 0.22}, "bare_film": {"M's_neighbours_Å": "N 1.66, N 1.78, N 1.79, N 1.87", "X's_neighbours_Å": "Si 1.75, Si 1.78, Si 1.78", "angles_at_X_from_M_degrees": [116, 125], "distances_Å": {"M–X": 1.78}, "Bader_charges": {"M": 3.06, "X": -2.3}, "gap_at_Γ_eV": {"r²SCAN+rVV10": 3.24, "PBE0-D3(BJ)": 4.89}}, "products": {"distances_Å": {"M–X": 2.13, "M–Y": 2.28, "Y–H": 2.34, "X–H": 1.03}, "Bader_charges": {"M": 2.99, "X": -1.95, "Y": -0.74, "H": 0.41}, "Y's_neighbours_Å": "H 1.35, Si 2.28, Si 2.30", "other_bonds_changed": {"made": {"Si–S(Y)": 1}}, "gap_at_Γ_eV": {"r²SCAN+rVV10": 3.25, "PBE0-D3(BJ)": 4.9}}, "atoms_about_M_in_the_products_Å": "Si(M) 0.00 0.00 0.00; N -1.19 1.06 -0.51; N 0.72 0.59 1.53; N -0.82 -1.58 0.48; N(X) 0.48 -0.38 -2.04; S(Y) 2.25 -0.40 -0.05; H(H) 1.04 -1.22 -1.87; Si -2.54 0.99 0.42; Si -0.45 1.05 2.63; Si -2.10 -1.85 -0.63; N -2.01 0.58 2.09; Si 2.28 1.46 1.30; H 3.03 -0.15 -1.12; Si 1.70 0.78 -2.73; Si -0.72 -0.98 -3.17; N -1.52 -2.17 -2.23; N -1.42 0.40 -3.83; N 3.10 -0.83 2.66; N 2.85 -0.48 -3.07; N 4.07 1.20 0.90; N 0.84 1.75 -3.91; N 3.01 -3.10 -1.09; Si 4.38 -0.39 1.59; Si 3.37 -2.20 -2.53; N -0.04 -1.76 -4.57; N 1.91 -3.31 -3.14", "rates": {"25 °C": {"free_energy_of_reaction_eV": 3.19}, "400 °C": {"free_energy_of_reaction_eV": 3.89}, "900 °C": {"free_energy_of_reaction_eV": 4.78}}}}], "run_times": ["r²SCAN+rVV10 relaxation of the film alone, in VASP, 3 runs (112 atoms): 123 to 144 s each on 16 vCPUs (AMD EPYC).", "a search for the reaction's paths with the learned potential PET-MAD and D3(BJ), 3 runs (115 atoms): 4,830 to 6,022 s each on 8 vCPUs (AMD EPYC).", "r²SCAN+rVV10 search for the saddle and its two sides, in VASP, with the learned potential PET-MAD choosing the steps, 8 runs (115 atoms): 576 to 4,610 s each on 16 vCPUs (AMD EPYC, Intel Xeon).", "r²SCAN+rVV10 relaxation of the products, in VASP, with the learned potential PET-MAD choosing the steps, 8 runs (115 atoms): 161 to 304 s each on 16 vCPUs (AMD EPYC, Intel Xeon).", "single points in r²SCAN+rVV10, then rev-vdW-DF2, then r²SCAN, then PBE0-D3(BJ), in VASP, 18 runs (3 to 115 atoms): 213 to 1,453 s each on 16 vCPUs (AMD EPYC, Intel Xeon).", "r²SCAN+rVV10 vibrations of the reacting atoms, by finite differences, in VASP, 22 runs (112 to 115 atoms): 428 to 1,611 s each on 16 vCPUs (AMD EPYC, Intel Xeon).", "r²SCAN+rVV10 single points with no spin, opposed spins and as a triplet, in VASP, 11 runs (115 atoms): 352 to 931 s each on 16 vCPUs (AMD EPYC, Intel Xeon).", "r²SCAN+rVV10 relaxation of the film once the gas is taken out, in VASP, with the learned potential PET-MAD choosing the steps, 7 runs (112 atoms): 179 to 292 s each on 16 vCPUs (AMD EPYC).", "a search for the molecule's other poses with the learned potential PET-MAD and D3(BJ), 4 runs (115 atoms): 96 to 112 s each on 4 vCPUs (AMD EPYC, Intel Xeon).", "r²SCAN+rVV10 relaxation of the intact molecule, in VASP, with the learned potential PET-MAD choosing the steps (115 atoms): 98 s on 16 vCPUs (AMD EPYC).", "r²SCAN+rVV10 relaxation and vibrations of the free gas, in VASP (3 atoms): 383 s on 16 vCPUs (AMD EPYC)."]}